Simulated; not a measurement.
{"formula": "LiClO4·3H2O", "space_group": "P6_3mc", "property": "surface energy and band edges", "of": {"face": "(2 0 -2 1)", "terminations": ["2 O, with 2 H (out of O2H2) at 0.75 Å, Cl (out of ClH2) at 0.84 Å, O (out of OH2) at 1.27 Å and O at 1.61 Å beneath it as cut", "2 H (out of OH2), with O at 0.19 Å, 2 H (out of ClH2) at 0.47 Å, 2 O (out of O2H2) at 0.64 Å, LiO4 at 0.78 Å, ClH2 at 1.00 Å, 2 H at 1.13 Å and O at 1.51 Å beneath it as cut"]}, "method": {"name": "r²SCAN+rVV10 on a slab", "program": "dft"}, "notes": ["The cut isn't flat, but goes round some atoms.", "The slab's two sides differ, so its energy and stress are their means, and any pair of numbers is in the order of the terminations.", "The slab is bare and stoichiometric. A learned potential (PET-OMat) chose its cut.", "The remaining notes are on the crystal's structure and ground state.", "The gap in r²SCAN+rVV10 is typically 20 to 30% too narrow, by our tests."], "caution": "Some of these results are doubtful; see the notes after them.", "values": {"mean_surface_energy_J_per_m2": null, "ionisation_energy_eV": null, "electron_affinity_eV": null}, "structure": {"cell": {"a": 7.566, "c": 5.254}, "sites": [["Li", "2a", 0, 0, 0], ["H", "12d", 0.0653, 0.3345, 0.2561], ["Cl", "2b", "1/3", "2/3", 0.7268], ["O", "2b", "1/3", "2/3", 0.4525], ["O", "6c", 0.1227, 0.8773, 0.2499], ["O", "6c", 0.4375, 0.5625, 0.8218]], "relaxed_in": "r²SCAN+rVV10", "starting_structure": "a measured one from the Crystallography Open Database", "slab": {"atoms": 180, "thickness_A": 16.7, "surface_cell": {"a": 7.57, "b": 12.95, "gamma": 73.0}}}, "ground_state": {"method": "r²SCAN+rVV10", "program": "dft", "energy_above_hull_meV_per_atom": 9, "magnetic_order": "none"}, "notes_on_the_results": {"notes": ["Those differ slightly, which adds to the error of any difference between the runs, and can by itself fail a check.", "As cut, the slab has an electric field inside, from a polar cut or from charge that passes between its sides, and it wasn't relaxed. Another termination of this face needn't have one. Such a field tilts a slab's levels, and makes its energy depend on its thickness. So its figures are unreliable, and none is given as a value.", "The cut breaks 3.2 Li–O (2.08 Å) bonds per nm², besides 8.5 H···O (1.98 Å) hydrogen bonds, for the two new faces together.", "The remaining notes are on the crystal's structure and ground state.", "Its volume ends 7% smaller than in the measured structure from which it began. The calculation leaves out thermal and zero-point expansion."], "on_the_method": {"known_error": "None applies, since it gives no value."}}, "run_times": {"this_property": ["The learned potential PET-OMat, first guess at the structure, which DFT may not use (30 atoms): 11 s on 4 vCPUs (AMD EPYC).", "The learned potential PET-OMat, screening and relaxations of candidate slabs, 6 runs: from 3.1 min (at most 128 atoms, 1 face) to 9.7 min (at most 200 atoms, 5 faces) on 16 vCPUs (AMD EPYC), summing to 35 min.", "r²SCAN+rVV10 relaxation in a fixed cell, 6 runs (cell with vacuum): from 25 s (60 atoms, 12 k-points, 7 steps) to 69 s (90 atoms, 8 k-points, 13 steps) on 16 vCPUs (Intel Xeon), summing to 4.6 min.", "r²SCAN+rVV10 single point, 15 runs: from 14 s (90 atoms, 3 k-points, cell with vacuum) to 4.5 min (150 atoms, 64 k-points, cell with vacuum) on 16 vCPUs, summing to 16 min.", "r²SCAN+rVV10 single point, 7 runs: from 12 s (30 atoms, 45 k-points) to 36 s (60 atoms, 6 k-points, cell with vacuum) on 4 vCPUs (Intel Xeon), summing to 3.3 min.", "r²SCAN+rVV10 single point with band energies, 3 runs (cell with vacuum): from 42 s (90 atoms, 12 k-points, bands at 22 k-points) to 88 s (150 atoms, 8 k-points, bands at 18 k-points) on 16 vCPUs, summing to 3.4 min.", "r²SCAN+rVV10 single point with band energies (30 atoms, 36 k-points, bands at 1 k-point): 14 s on 4 vCPUs (Intel Xeon).", "HSE06 single point, 4 runs: from 11 s (30 atoms, 36 k-points) to 68 s (90 atoms, 3 k-points, cell with vacuum) on 16 vCPUs, summing to 2.6 min.", "r²SCAN+rVV10 single point, 2 runs (150 atoms, cell with vacuum): 5.4 min (9 k-points) and 21 min (64 k-points) on 16 vCPUs (Intel Xeon).", "Together these used 24 vCPU-hours.", "These runs were for 8 cuts of its faces together."]}}